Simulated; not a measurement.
{"formula": "Mg2HgTe3", "space_group": "Cc", "property": "point defect", "of": {"defect": "interstitial Te"}, "method": {"name": "HSE06 supercell at one k-point, with the atoms held where r²SCAN+rVV10 left them after a search in PBEsol, and corrected for its size", "program": "VASP 6.6.1, with our DFT code for the band gap and the permittivities, and pydefect 0.10.1 for the correction", "known_error": "This sort of defect wasn't checked systematically, but donors' levels deeper than 0.1 eV were 0.3 eV from measured ones on average, and anion vacancies' 0.5 eV."}, "notes": ["Charges from +4 to −2 were calculated, in a supercell of 48 atoms whose images lie 12.1 Å apart. There, at one mean-value k-point, away from Γ, VASP relaxed 23 defect structures with PBEsol, and then, with r²SCAN+rVV10, the best at each charge that the defect held. A relaxation stops, often at its first step in the second functional, once it is predicted to gain under 4 meV more in the first or 8 meV in the second, and that gain is counted. One that runs out of steps may have up to 50 meV left. The size correction (after Kumagai and Oba) uses a static permittivity of 10.3 to 11.1 by axis.", "Only its likeliest places were calculated, so a lower one may have been missed. Only the nearest neighbours are listed, so longer bonds may be left out.", "The remaining notes are on the crystal's structure and ground state.", "The gap in r²SCAN+rVV10 is typically 20 to 30% too narrow, by our tests.", "With spin–orbit coupling a gap in r²SCAN+rVV10 is usually too narrow, so it needn't be nearer the real one than the gap without."], "caution": "Some of these results are doubtful; see the notes after them.", "structure": {"cell": {"a": 7.917, "b": 13.709, "c": 7.936, "beta": 109.59}, "sites": [["Mg", "4a", 0, 0.0827, 0], ["Mg", "4a", 0.0044, 0.2496, 0.5006], ["Hg", "4a", 0.0025, 0.4159, 0.9991], ["Te", "4a", 0.3739, 0.0854, 0.1207], ["Te", "4a", 0.3771, 0.253, 0.6286], ["Te", "4a", 0.3832, 0.4161, 0.128]], "relaxed_in": "r²SCAN+rVV10", "starting_structure": "a calculated one from the Alexandria database"}, "values": {"host_band_gap_eV": 2.08, "stable_charges": [2, 0], "transition_levels": [{"charges": "+2/0", "above_valence_band_eV": 0.38, "below_conduction_band_eV": 1.7}]}, "ground_state": {"method": "r²SCAN+rVV10", "program": "our DFT code", "energy_above_hull_meV_per_atom": 12, "magnetic_order": "none"}, "notes_on_the_results": {"notes": ["VASP then ran HSE06 on six of the defect's structures and on the perfect cell, with the atoms held. Those are the states that were stable in r²SCAN or might become so, and the hybrid hasn't tested any other charge. The valence-band top is the perfect cell's highest level, moved by r²SCAN's step from its k-point to the true top, and the gap of 2.1 eV is HSE06's by our DFT code. These values leave out spin–orbit coupling, which narrows the ground state's gap by 0.24 eV.", "As the Fermi level rises through the gap, the defect's charge goes from +2 to 0. (+2/0) lies 0.38 eV above the valence-band top and 1.70 eV below the conduction-band bottom. It takes more than one electron at once (negative U), and there the charge +1 lies 0.10 eV higher. No negative state was found to be stable in the gap (though the crossing (0/−2) lies only 0.29 eV inside the conduction band).", "Counting from the valence-band top, the study from r²SCAN+rVV10's energies, in the same gap, has (+3/+2) at 0.04 eV; (+2/0) at 0.36 eV.", "At a charge of 0, it has 3 Mg at 2.71 to 2.83 Å and 1 Te at 2.82 Å, and one Te atom has moved 1.6 Å away from it. At a charge of +2, it has 2 Te at 2.74 to 2.87 Å and 2 Mg at 2.84 to 3.20 Å, and one Mg atom has moved 1.5 Å away from it.", "At a charge of −2 at least one starting structure didn't settle, or rearranged the whole cell, and is left out."]}, "run_times": {"this_property": ["Our DFT code, r²SCAN single point, 2 runs (12 atoms): 13 s (3×3×3 k-mesh) and 30 s (96 k-points) on 4 vCPUs (AMD EPYC).", "Our DFT code, r²SCAN single point with band energies (12 atoms, 3×3×3 k-mesh, bands at 80 k-points): 18 s on 16 vCPUs (AMD EPYC).", "Our DFT code, r²SCAN single point with band energies, 4 runs (12 atoms): from 15 s (3×3×3 k-mesh, bands at 8 k-points) to 34 s (60 k-points, bands at 4 k-points) on 4 vCPUs (AMD EPYC), summing to 85 s.", "Our DFT code, HSE06 single point with band energies (12 atoms, 3×3×3 k-mesh, bands at 3 k-points): 2.5 min on 16 vCPUs (AMD EPYC).", "Our DFT code, r²SCAN DFPT Γ-point phonons, permittivity and Born charges with their ground state (12 atoms, 36 k-points, 6×6×6 k-mesh for the density and further k-points of its own for the field's response): 3.6 min on 16 vCPUs (AMD EPYC).", "pydefect, finite-size charge corrections, 29 runs: 2 to 3 s each on 4 vCPUs (AMD EPYC), summing to 77 s.", "Its runs, timed or not, include those on the perfect crystal, and the semilocal search for the defect's structures."]}}